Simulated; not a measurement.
{"formula": "KPrO2", "space_group": "R-3m", "property": "Seebeck coefficient against doping and temperature", "of": {"carriers": "holes"}, "method": {"name": "Boltzmann equation at a constant relaxation time, on HSE06's bands without spin–orbit coupling, as our own script fitted them to its levels and r²SCAN's", "program": "Our DFT code and BoltzTraP2 26.3.1", "known_error": "In our only tests with gaps over 1 eV in r²SCAN, on three oxides and TiCoSb, whose gaps reach 2.2 eV, it fell short of all 14 measured coefficients, typically by a third. Those tests were with spin–orbit coupling."}, "notes": ["BoltzTraP2 interpolated the bands from 298 k-points that symmetry leaves distinct, and misses further points near the edges by about 2 meV.", "Each mass is that of one parabolic band with as many holes and the same conductivity or Seebeck coefficient.", "The values without an axis are for grains of all orientations side by side.", "While one sign of carrier conducts, the coefficient depends on how the relaxation time changes with energy, and not on its length. The second set of values has scattering in proportion to the density of states, which in doped crystals missed measurements by more, nearly always falling short, and sometimes had the wrong sign.", "Doping only moves the Fermi level in the static crystal's bands, which is crude at 10²¹ per cm³. Phonon drag and polarons are left out, and whether the crystal can be so doped or so heated isn't calculated.", "The remaining notes are on the crystal's structure and ground state.", "Pr is calculated as trivalent, with its 4f electrons held in the core, so their moment and levels are left out. Its PAW file is pslibrary's, regenerated with an added f projector that was set by agreement with VASP.", "Pr's filled 4f level can really lie above the anions' bands, and narrow the gap greatly.", "The gap in r²SCAN is usually too narrow, unless a real 4f level lies inside it."], "caution": "Some of these results are doubtful; see the notes after them.", "structure": {"cell": {"a": 3.663, "c": 18.761}, "sites": [["K", "3a", 0, 0, 0], ["Pr", "3b", 0, 0, 0.5], ["O", "6c", 0, 0, 0.2316]], "relaxed_in": "r²SCAN", "starting_structure": "a measured one from the Crystallography Open Database"}, "values": {"net_doping_per_cm3": [1e+18, 1e+19, 1e+20, 1e+21], "seebeck_coefficient_microvolt_per_K": {"300 K": [813, 615, 420, 241], "600 K": [908, 710, 512, 315], "900 K": [944, 746, 548, 350]}, "seebeck_coefficient_with_scattering_by_density_of_states_microvolt_per_K": {"300 K": [653, 455, 260, 95], "600 K": [822, 624, 427, 241], "900 K": [914, 716, 518, 326]}, "seebeck_coefficient_by_axis_microvolt_per_K": {"a": {"300 K": [812, 614, 419, 240], "600 K": [909, 710, 512, 316], "900 K": [946, 748, 549, 351]}, "c": {"300 K": [820, 622, 427, 247], "600 K": [906, 708, 510, 312], "900 K": [934, 735, 537, 338]}}, "conductivity_over_relaxation_time_1e18_per_ohm_m_s": {"300 K": [0.0099, 0.099, 0.98, 8.9], "600 K": [0.0062, 0.062, 0.62, 6.0], "900 K": [0.005, 0.05, 0.5, 4.9]}, "conductivity_over_relaxation_time_by_axis_1e18_per_ohm_m_s": {"a": {"300 K": [0.013, 0.13, 1.3, 12], "600 K": [0.008, 0.08, 0.8, 7.8], "900 K": [0.0065, 0.065, 0.65, 6.4]}, "c": {"300 K": [0.0039, 0.039, 0.39, 3.6], "600 K": [0.0025, 0.025, 0.25, 2.4], "900 K": [0.002, 0.02, 0.2, 1.9]}}, "fermi_level_below_the_valence_band_top_eV": {"300 K": [-0.16, -0.1, -0.04, 0.02], "600 K": [-0.41, -0.29, -0.18, -0.05], "900 K": [-0.68, -0.5, -0.32, -0.14]}, "conductivity_mass_in_electron_masses": {"300 K": [2.8, 2.8, 2.9, 3.2], "600 K": [4.6, 4.6, 4.6, 4.7], "900 K": [5.6, 5.6, 5.6, 5.7]}, "seebeck_mass_in_electron_masses": {"300 K": [12, 12, 12, 14], "600 K": [12, 12, 12, 12], "900 K": [11, 11, 11, 11]}, "highest_power_factor_over_relaxation_time_1e10_W_per_m_K2_s": {"300 K": 52, "600 K": 60, "900 K": 60}, "doping_at_that_power_factor_per_cm3": {"300 K": 1e+21, "600 K": 1e+21, "900 K": 1e+21}, "seebeck_coefficient_at_that_power_factor_microvolt_per_K": {"300 K": 241, "600 K": 315, "900 K": 350}, "gap_of_these_bands_eV": 5.07}, "ground_state": {"method": "r²SCAN", "program": "our DFT code", "energy_above_hull_meV_per_atom": 0, "magnetic_order_without_4f_moments": "none"}, "notes_on_the_results": {"notes": ["The bands are r²SCAN's, corrected by a fit to HSE06's own levels at 58 k-points. Near the edges the fit misses a point that is left out of it by about 1 meV, on average.", "The bands have a gap of 5.07 eV, against a gap of 4.06 eV in r²SCAN. The 4f electrons of Pr are held in the core. That leaves out their moments, which would scatter the carriers, and their levels, which may lie in the gap and trap them.", "Within 0.3 eV of their top, the valence bands have maxima at Γ (one valley, shared by 2 bands), at the zone-boundary point k = (0, 0.5, 1) (3 valleys, 0.04 eV lower), at a point near k = (0.26, 0.06, 1.1) (one valley, 0.06 eV lower) and at the zone-boundary point k = (0, 0.5, 1) (3 valleys, 0.12 eV lower). Here k is in the reciprocal axes of the conventional cell. Valleys with a barrier of under 15 meV between them count as one.", "These bands leave out spin–orbit coupling, which our DFT code can't give with the PAW files that we made to hold 4f in the core. It would change the coefficient wherever it splits or moves a band's edge, and may well split the holes', which several bands share. In VASP's r²SCAN, the bands have a gap of 4.04 eV with it, and a gap of 4.09 eV without.", "The highest power factor is sought among the dopings of 10¹⁷ to 10²¹ per cm³ that give the coefficient the carriers' own sign, and leave the Fermi level within 0.5 eV of the gap. At 300, 600 and 900 K it is still rising at one of those limits.", "The remaining notes are on the crystal's structure and ground state.", "Learned potentials relaxed some other structures of this formula and put them higher, and DFT didn't calculate them, so one may still be lower."]}, "run_times": {"this_property": ["Our DFT code, r²SCAN single point with band energies, 6 runs (4 atoms, 196 k-points): from 4 s (bands at 10 k-points) to 6 s (bands at 63 k-points) on 4 vCPUs (AMD EPYC), summing to 31 s.", "Gaussian-process model of a hybrid's correction to the bands, 3 runs: 1 to 2 s each on 4 vCPUs (AMD EPYC), summing to 5 s.", "Our DFT code, HSE06 single point with band energies, 2 runs (4 atoms, 64 k-points, light settings): 57 s (bands at 20 k-points) and 78 s (bands at 28 k-points) on 16 vCPUs (AMD EPYC).", "BoltzTraP2, band interpolation and Boltzmann transport (4 atoms, 5 bands, 298 irreducible k-points): 7 s on 4 vCPUs (AMD EPYC).", "BoltzTraP2, band interpolation and search for valleys (4 atoms, 5 bands, 298 irreducible k-points): 5 s on 4 vCPUs (AMD EPYC).", "Together these used 39 vCPU-minutes."]}}